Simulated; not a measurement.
{"formula": "AgBr", "space_group": "Fm-3m", "property": "relaxed structure and ground state", "method": {"name": "BLYP", "program": "dft", "in_general": "The crystal is relaxed with density functional theory in a plane-wave PAW code, using BLYP, a GGA functional, with spin. DFT starts from a learned potential's guess (PET-MAD or PET-OMat) where that lies near the starting structure, and from the starting structure too where the guess goes far. A few collinear magnetic orders are tried wherever a moment survives, and the relaxation keeps the starting symmetry unless such an order lowers it. All this is at 0 K, for perfectly ordered crystals, without zero-point energy, spin–orbit coupling, a Hubbard U or long-range dispersion forces."}, "structure": {"cell": {"a": 6.008}, "sites": [["Ag", "4a", 0, 0, 0], ["Br", "4b", 0.5, 0.5, 0.5]], "relaxed_in": "BLYP", "starting_structure": "a measured one from the Crystallography Open Database", "before_relaxation": {"space_group": "Fm-3m", "cell": {"a": 5.772}, "sites": [["Ag", "4a", 0, 0, 0], ["Br", "4b", 0.5, 0.5, 0.5]]}}, "values": {"volume_Å3_per_atom": 27.1, "density_g_per_cm3": 5.75, "formation_energy_eV_per_atom": -0.381, "band_gap_eV": 0.75, "least_direct_gap_eV": 2.18, "magnetic_order": "none"}, "measured": ["Measured at an unlisted temperature: a = 5.772 Å (Hull and Keen, Physical Review B, 1999; COD 9011682). The relaxed volume is 12.8% larger."], "notes_on_the_results": {"notes": ["Relaxed AgBr: space group Fm-3m, 2 atoms in the primitive cell, 27.10 Å³ per atom, 5.75 g/cm³", "Neighbours: Ag has 6 Br at 3.00 Å [AgBr₆ octahedron]. Br has 6 Ag at 3.00 Å.", "Formation energy: −0.381 eV per atom, from fcc Ag (space group Fm-3m) and solid Br₂ (space group Cmce).", "Magnetism: no moments. No lower state came from starting with parallel or opposed spins.", "Band gap (BLYP): 0.75 eV, indirect, from L to Γ. The least direct gap is 2.18 eV, at Γ."]}, "run_times": {"this_calculation": ["BLYP single point, 5 runs: from 1 s (2 atoms, 6×6×6 k-mesh, spin-polarised) to 1 s (2 atoms, 9×9×9 k-mesh) on 4 vCPUs, summing to 5 s.", "BLYP relaxation (2 atoms, 7×7×7 k-mesh, 5 steps): 2 s on 4 vCPUs (Intel Xeon).", "BLYP single point with band energies, 2 runs (2 atoms, 432 k-points): 1 s (bands at 84 k-points) and 1 s (bands at 17 k-points) on 4 vCPUs (Intel Xeon).", "Together these used 36 vCPU-seconds."]}}